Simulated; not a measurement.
{"formula": "Ru12Zn2P7", "space_group": "P-6", "property": "Mössbauer parameters", "of": {"nucleus": "99Ru"}, "method": {"name": "r²SCAN", "program": "dft", "known_error": "In our tests its isomer shifts missed 11 measured ones by 0.06 mm/s on average, of a range of 1.9."}, "notes": ["The parameters are for atoms at rest. Velocities are for the γ ray of 89.4 keV. The coupling is eQVzz, for the excited level's tabulated quadrupole moment Q of +231 mb (Stone, IAEA, INDC(NDS)-0833, 2021). A site's number counts its element's sites in the structure's order.", "The hyperfine field rests on the calculated magnetic order, leaves out its orbital and dipolar parts, which can be as large, and isn't given as a value. In our tests on two oxides, with parallel spins, it was 0.9 and 2.9 times the measured one.", "The isomer shift is against Ru metal, from the density at the nucleus by a straight line that is fitted to the measured shifts of 11 sites. Four of those are complex ions, which we calculated in salts of our own choice. We haven't compared this nucleus's calculated couplings with measured ones.", "The gradients are those of the magnetic state, whose order, uneven filling of the orbitals or slight distortion can give a site a gradient or an asymmetry that the structure's symmetry forbids."], "caution": "The crystal's structure or ground state is in some doubt; see the notes after the results.", "structure": {"cell": {"a": 9.43, "c": 3.723}, "sites": [["Ru", "3j", 0.1318, 0.4369, 0], ["Ru", "3j", 0.3975, 0.19, 0], ["Ru", "3k", 0.0287, 0.7985, 0.5], ["Ru", "3k", 0.5338, 0.4479, 0.5], ["Zn", "1a", 0, 0, 0], ["Zn", "1d", "1/3", "2/3", 0.5], ["P", "1e", "2/3", "1/3", 0], ["P", "3j", 0.0549, 0.6392, 0], ["P", "3k", 0.2801, 0.024, 0.5]], "relaxed_in": "r²SCAN", "starting_structure": "a calculated one from the Alexandria database"}, "values": {"sites": {"Ru1": {"isomer_shift_mm_per_s": -0.58, "quadrupole_coupling_mm_per_s": 0.56, "Vzz_1e21_V_per_m2": 7.24, "asymmetry": 0.33, "Vzz_axis": "at right angles to c", "contact_hyperfine_field_T": null}, "Ru2": {"isomer_shift_mm_per_s": -0.3, "quadrupole_coupling_mm_per_s": 0.24, "Vzz_1e21_V_per_m2": 3.06, "asymmetry": 0.34, "Vzz_axis": "at right angles to c", "contact_hyperfine_field_T": null}, "Ru3": {"isomer_shift_mm_per_s": -0.6, "quadrupole_coupling_mm_per_s": 0.61, "Vzz_1e21_V_per_m2": 7.91, "asymmetry": 0.24, "Vzz_axis": "at right angles to c", "contact_hyperfine_field_T": null}, "Ru4": {"isomer_shift_mm_per_s": -0.58, "quadrupole_coupling_mm_per_s": 0.24, "Vzz_1e21_V_per_m2": 3.06, "asymmetry": 0.58, "Vzz_axis": "at right angles to c", "contact_hyperfine_field_T": null}}, "mean_isomer_shift_mm_per_s": -0.51}, "ground_state": {"method": "r²SCAN", "program": "dft", "energy_above_hull_meV_per_atom": 5, "magnetic_order": "ferromagnetic", "kind_of_order_is_decided_in_this_method": false}, "notes_on_the_results": {"notes": ["At Ru1 the calculation gives a contact hyperfine field of −0.4 T, counted as positive along the crystal's net spin moment.", "At Ru2 the calculation gives a contact hyperfine field of −1.3 T, counted as positive along the crystal's net spin moment.", "At Ru3 the calculation gives a contact hyperfine field of −0.6 T, counted as positive along the crystal's net spin moment.", "At Ru4 the calculation gives a contact hyperfine field of +0.7 T, counted as positive along the crystal's net spin moment.", "By Löwdin's projections, Ru1's d orbitals hold 7.56 electrons, and dxy + dx²−y² − (dxz + dyz)/2 − dz² is −0.01, with z along the axis of Vzz; Ru3's d orbitals hold 7.56 electrons, and dxy + dx²−y² − (dxz + dyz)/2 − dz² is −0.02, with z along the axis of Vzz; Ru4's d orbitals hold 7.43 electrons, and dxy + dx²−y² − (dxz + dyz)/2 − dz² is −0.02, with z along the axis of Vzz. These counts move charge from anions to cations, so they compare only between sites with like neighbours, and to about 0.03 electron. A positive imbalance makes Vzz more positive, but uneven p orbitals, which aren't counted, often outweigh it.", "The remaining notes are on the crystal's structure and ground state.", "The magnetic order is undecided, since the lowest states are too close to rank with confidence. DFT often gives a metal weak moments that the real one lacks, so this one's may not be real."]}, "run_times": {"this_property": ["r²SCAN single point with electric field gradients, 2 runs (21 atoms, spin-polarised): 78 s (351 k-points) and 1.9 min (833 k-points) on 16 vCPUs (AMD EPYC).", "r²SCAN single point (21 atoms, 468 k-points, spin-polarised): 2.2 min on 16 vCPUs (AMD EPYC).", "Together these used 86 vCPU-minutes."]}}